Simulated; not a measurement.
{"formula": "SrZnSn", "space_group": "P6_3/mmc", "property": "relaxed structure and formation energy", "method": {"name": "r²SCAN", "program": "dft", "known_error": "On alloys and other crystals with few anions or none in our tests, it missed measured formation enthalpies by 0.05 eV per atom and volumes by 1.5% on average. Its competing phases and elements may have used any of our builds. Put on one zero, their energies agreed within 0.13 meV per atom in nine of ten, but about one magnetic run in fifty ended in another state."}, "notes": ["A learned potential took the relaxation's first steps, and DFT finished it. No distortion of lower symmetry was looked for, except any that an order of spins or orbitals brings, so the crystal may be unstable against one.", "The values with spin–orbit coupling rest on a further run, with no atom moved. All the others leave it out.", "The hull is built from a list of measured and predicted phases of these elements, in the same method. Most of those were relaxed by a learned potential and then loosely by DFT, which in a few left the potential's cell as it was.", "The states at the Fermi level are averaged over about 0.1 eV.", "A label such as Sr1 counts that element's sites, in the structure's order.", "A crystal with this formula and space group has been made, but this one began from another, predicted structure, and needn't have the same arrangement of atoms.", "The formation energy is relative to fcc Sr (ferromagnetic in r²SCAN, unlike the real metal; the moments lower that metal by about 8 meV per Sr atom), hcp Zn and grey Sn.", "r²SCAN puts grey tin, the reference for Sn, about 0.1 eV per atom too far below white tin, the metal (against the real difference in Mehl et al., arXiv:2010.07168). So a metal's formation energy can be about 0.1 eV too high for each Sn atom, as our fit to measured intermetallics also finds, with a wide scatter. That changes its energy above the hull only where elemental Sn is a competing phase."], "values": {"formation_energy_eV_per_atom": -0.6, "energy_above_hull_meV_per_atom": 19, "cohesive_energy_eV_per_atom": 2.78, "band_gap_eV": 0.0, "states_at_fermi_level_per_eV_per_atom": 0.24, "unenhanced_sommerfeld_coefficient_mJ_per_K2_per_mol_of_atoms": 0.57, "density_g_per_cm3": 5.29, "volume_Å3_per_atom": 28.45, "magnetic_order": "none", "formation_energy_with_spin_orbit_eV_per_atom": -0.601, "band_gap_with_spin_orbit_eV": 0.0, "states_at_fermi_level_with_spin_orbit_per_eV_per_atom": 0.25, "dimensions_of_bonding": 3, "is_polar": false, "nearest_neighbours_Å": {"Zn–Sn": 2.64, "Sr–Sn": 3.52, "Sr–Zn": 3.53}, "neighbours": {"Sr1": "6 Sn at 3.52 Å and 6 Zn at 3.55 Å", "Sr2": "6 Zn at 3.53 Å and 6 Sn at 3.56 Å", "Zn": "3 Sn at 2.64 Å and 6 Sr (3 at 3.53 and 3 at 3.55 Å)", "Sn": "3 Zn at 2.64 Å and 6 Sr (3 at 3.52 and 3 at 3.56 Å)"}, "lowest_mixture_of_other_formulas": [{"formula": "SrSn", "space_group": "Cmcm", "share_of_atoms": 0.562, "formation_energy_eV_per_atom": -0.795, "structure_is_from": "the Materials Project"}, {"formula": "Sr4Zn51", "space_group": "R-3", "share_of_atoms": 0.359, "formation_energy_eV_per_atom": -0.219, "structure_is_from": "the Materials Project"}, {"formula": "SrSn2", "space_group": "P6_3mc", "share_of_atoms": 0.078, "formation_energy_eV_per_atom": -0.604, "structure_is_by_analogy": true}], "energy_above_that_mixture_meV_per_atom": -27}, "structure": {"cell": {"a": 4.574, "c": 18.845}, "sites": [["Sr", "2a", 0, 0, 0], ["Sr", "2b", 0, 0, 0.25], ["Zn", "4f", "1/3", "2/3", 0.126], ["Sn", "4f", "1/3", "2/3", 0.6232]], "relaxed_in": "r²SCAN", "before_relaxation": {"source": "a calculated one from the Alexandria database", "space_group": "P6_3/mmc", "cell": {"a": 4.616, "c": 18.817}, "sites": [["Sr", "2a", 0, 0, 0], ["Sr", "2b", 0, 0, 0.25], ["Zn", "4f", "1/3", "2/3", 0.1259], ["Sn", "4f", "1/3", "2/3", 0.6228]]}}, "notes_on_the_results": {"notes": ["The crystal lies 19 meV per atom above another structure of this formula, one from the Materials Project in space group P6_3/mmc too but with its atoms arranged differently. That structure has a formation energy of −0.620 eV per atom and 28.2 Å³ per atom, and is listed with 6 atoms in its primitive cell. On its own mesh of k-points, that structure's gap is zero in r²SCAN.", "No lower state came from starting with parallel spins.", "Its electrons could fill whole bands, but these overlap the next by at least 0.86 eV."]}, "run_times": {"relaxation_and_ground_state": ["The learned potential PET-MAD, first guess at the structure, which DFT may not use (12 atoms): 13 s on 4 vCPUs (AMD EPYC).", "r²SCAN single point, 5 runs (12 atoms): from 7 s (128 k-points, light settings) to 27 s (363 k-points) on 4 vCPUs, summing to 74 s.", "r²SCAN relaxation (12 atoms, 128 k-points, 4 steps): 12 s on 16 vCPUs (Intel Xeon).", "r²SCAN single point with band energies (12 atoms, 243 k-points, bands at 78 k-points): 8 s on 16 vCPUs (AMD EPYC).", "r²SCAN single point with density of states (12 atoms, 98 k-points, 784-point k-mesh for the density of states): 8 s on 16 vCPUs (AMD EPYC).", "r²SCAN+SOC single point with density of states (12 atoms, 98 k-points, 784-point k-mesh for the density of states): 32 s on 16 vCPUs (Intel Xeon).", "Together these used 22 vCPU-minutes."]}}